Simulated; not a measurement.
{"formula": "MnPt2O6", "space_group": "P-31m", "property": "electronic permittivity and Born charges", "method": {"name": "HSE06 perturbation theory, with the ions held, on the structure from r²SCAN, in its magnetic order and averaged over that order's domains", "program": "dft", "known_error": "In our tests of HSE06 on 15 magnetic insulators, beside four in which it gave no value or didn't finish, the electronic permittivity was typically 6% from the measured one, and no crystal's mean error was much over 10%, except in two compounds of Eu, whose values were 20 and 51% too high."}, "notes": ["The indices and the reflectance, at normal incidence, hold well below the gap and above the vibrations, and the polarisability is by Clausius and Mossotti's relation. A single permittivity is a mean over directions, and the single index and the reflectance follow from the mean electronic permittivity. The principal indices are listed lowest first, and the birefringence is their spread.", "Tensors have x along a and y in the plane of a and b, and a Born tensor is that of the atom at its site's listed position, with a row for each direction of the field.", "The structure's stability wasn't tested in HSE06.", "The values leave out spin–orbit coupling.", "The remaining notes are on the crystal's structure and ground state.", "r²SCAN can choose the wrong magnetic order, or give one to a crystal that really has none."], "caution": "Some of these results are doubtful; see the notes after them.", "structure": {"cell": {"a": 5.068, "c": 4.08}, "sites": [["Mn", "1a", 0, 0, 0], ["Pt", "2d", "1/3", "2/3", 0.5], ["O", "6k", 0.3317, 0, 0.24]], "relaxed_in": "r²SCAN", "starting_structure": "a calculated one from the Alexandria database"}, "values": {"electronic_permittivity": 10.1, "refractive_index": 3.17, "principal_refractive_indices": [3.147, 3.187, 3.187], "birefringence": 0.04, "reflectance_below_the_gap": 0.271, "electronic_polarisability_Å3_per_formula_unit": 16.3, "electronic_permittivity_tensor": [[10.2, 0, 0], [0, 10.2, 0], [0, 0, 9.9]], "born_charges_e": [{"site": "Mn", "mean": 6.03, "tensor": [[5.26, 0, 0], [0, 5.26, 0], [0, 0, 7.57]]}, {"site": "Pt", "mean": 3.5, "tensor": [[3.68, 0, 0], [0, 3.68, 0], [0, 0, 3.15]]}, {"site": "O", "mean": -2.17, "tensor": [[-2.16, 0, -1.65], [0, -2.05, 0], [-2.01, 0, -2.31]]}]}, "ground_state": {"method": "r²SCAN", "program": "dft", "energy_above_hull_meV_per_atom": 150, "magnetic_order": "antiferromagnetic"}, "notes_on_the_results": {"notes": ["Where the gap without exact exchange is narrow or closed, as it is here, HSE06's electronic permittivity can be far off.", "The remaining notes are on the crystal's structure and ground state.", "A non-collinear magnetic order, of which none was calculated, is likely to be lower.", "Without a U, the gap in r²SCAN of a compound with moments on an open d shell can be several times too narrow."]}, "run_times": {"this_property": ["HSE06 single point (18 atoms, 45 k-points, spin-polarised): 47 s on 16 vCPUs (Intel Xeon).", "HSE06 DFPT permittivity and Born charges with their ground state (18 atoms, 45 k-points, further k-points of its own for the field's response, spin-polarised): 6.9 min on 32 vCPUs (AMD EPYC).", "Together these used 3.9 vCPU-hours."]}}